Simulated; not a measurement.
{"formula": "SrCa2BN3", "space_group": "P4/mmm", "property": "dielectric response", "method": {"name": "r²SCAN perturbation theory, at 0 K", "program": "dft", "known_error": "In our tests against measurements, in r²SCAN, electronic permittivities of main-group and closed-shell compounds were typically 4% too high (65 crystals), and static ones under 20 were 4% off (85, mostly measured at room temperature)."}, "notes": ["In our tests on crystals that have gaps under 1.5 eV and no Pb or Bi, the electronic permittivity was up to 40% off.", "The indices and the reflectance, at normal incidence, hold well below the gap and above the vibrations, and the polarisability is by Clausius and Mossotti's relation. A single permittivity is a mean over directions, and the single index and the reflectance follow from the mean electronic permittivity. The principal indices are listed lowest first, and the birefringence is their spread.", "Tensors have x along a and y in the plane of a and b, and a Born tensor is that of the atom at its site's listed position, with a row for each direction of the field. An element's sites are numbered in the structure's order.", "The listed frequencies are harmonic, at Γ and transverse, with each degenerate set given once. Stability away from Γ wasn't calculated."], "caution": "Some of these results are doubtful; see the notes after them.", "values": {"static_permittivity": 15.9, "electronic_permittivity": 4.94, "ionic_permittivity": 11.0, "refractive_index": 2.22, "principal_refractive_indices": [2.091, 2.091, 2.466], "birefringence": 0.374, "reflectance_below_the_gap": 0.144, "electronic_polarisability_Å3_per_formula_unit": 15.0, "static_permittivity_tensor": [[17.0, 0, 0], [0, 17.0, 0], [0, 0, 13.8]], "electronic_permittivity_tensor": [[4.37, 0, 0], [0, 4.37, 0], [0, 0, 6.08]], "born_charges_e": [{"site": "Sr", "mean": 2.49, "tensor": [[2.5, 0, 0], [0, 2.5, 0], [0, 0, 2.47]]}, {"site": "Ca", "mean": 2.29, "tensor": [[2.2, 0, 0], [0, 2.2, 0], [0, 0, 2.46]]}, {"site": "B", "mean": 0.93, "tensor": [[-0.36, 0, 0], [0, -0.36, 0], [0, 0, 3.51]]}, {"site": "N1", "mean": -3.48, "tensor": [[-3.24, 0, 0], [0, -3.24, 0], [0, 0, -3.96]]}, {"site": "N2", "mean": -2.26, "tensor": [[-1.66, 0, 0], [0, -1.66, 0], [0, 0, -3.48]]}], "infrared_active_frequencies_cm-1": [140, 187, 194, 261, 274, 482, 601, 1706], "permittivity_that_each_adds": [0.3, 0.74, 5.08, 0.77, 2.98, 0.93, 0.04, 0.12], "other_optical_frequencies_cm-1": [103, 180, 303, 1042], "highest_polar_longitudinal_frequency_cm-1": 1758}, "structure": {"cell": {"a": 3.679, "c": 8.175}, "sites": [["Sr", "1a", 0, 0, 0], ["Ca", "2h", 0.5, 0.5, 0.2771], ["B", "1b", 0, 0, 0.5], ["N", "1c", 0.5, 0.5, 0], ["N", "2g", 0, 0, 0.3351]], "relaxed_in": "r²SCAN", "starting_structure": "a calculated one, made by putting other elements into a structure from the Materials Project or the Crystallography Open Database and relaxing it with the learned potential PET-OMat"}, "ground_state": {"method": "r²SCAN", "program": "dft", "energy_above_hull_meV_per_atom": 44, "magnetic_order": "none"}, "notes_on_the_results": {"notes": ["The k-mesh may be coarse for the vibrations. It wasn't refined further, since a small error in their forces would change the static permittivity by under 4%.", "The least direct gap is only 0.50 eV in r²SCAN, whose gaps are usually too narrow, so the electronic permittivity and the figures that grow with it may be too large. In our tests r²SCAN's ε∞ was 7% above measurement in GaAs, but 29% in Cu₂O, whose band edge has d states.", "Of the 11.0 that the ions add to the mean permittivity, 5.08 comes from the vibration at 194 cm⁻¹ (kinetic energy 45% Ca, 41% N and 13% B), 2.98 from that at 274 cm⁻¹ (90% N) and 0.93 from that at 482 cm⁻¹ (91% N). The lowest vibration that adds 0.1 or more is at 140 cm⁻¹ (49% Sr, 24% N and 19% Ca), and adds 0.30. The polar vibrations' mean frequency, weighted by what each adds and taken over inverse squares, is 220 cm⁻¹.", "The lowest optical vibration's kinetic energy is 61% Ca and 39% N, and the highest one's 72% B and 28% N.", "The structure's symmetry forbids piezoelectricity.", "The remaining notes are on the crystal's structure and ground state.", "In r²SCAN, a gap as narrow as this crystal's is often half the real one, or less."]}, "run_times": {"this_property": ["r²SCAN DFPT Γ-point phonons, permittivity and Born charges with their ground state (7 atoms, 384 k-points, 1,372-point k-mesh for the density and further k-points of its own for the field's response): 19 s on 16 vCPUs (AMD EPYC)."]}}